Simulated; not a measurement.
{"formula": "C14H12Cl2N2O", "space_group": "P-1", "property": "electric field gradients and quadrupole couplings", "method": {"name": "r²SCAN+rVV10", "program": "dft", "known_error": "In our tests on 74 crystals, 83 quadrupole couplings of various elements lay typically 10% from the measured ones, and within 25% four times in five, though small ones can be far off."}, "notes": ["The gradients are for atoms at rest. Vzz is the tensor's principal value of largest size. A coupling is the size of eQVzz/h, for the isotope's tabulated quadrupole moment Q (Stone, IAEA, INDC(NDS)-0833, 2021). A site's number counts its element's sites in the structure's order.", "Our tests had no ²H, and no ¹⁴N in a molecule. Where water or a CH₃, NH₃ or NH₄ group turns, a measured coupling is an average, and can be far smaller.", "The remaining notes are on the crystal's structure and ground state.", "In a crystal of molecules, the gap in r²SCAN+rVV10 was typically 35 to 45% narrower than by G₀W₀ in our tests."], "caution": "Some of these results are doubtful; see the notes after them.", "structure": {"cell": {"a": 7.856, "b": 8.613, "c": 11.106, "alpha": 97.51, "beta": 105.1, "gamma": 112.99}, "sites": [["C", "2i", 0.0484, 0.3792, 0.2189], ["C", "2i", 0.044, 0.2658, 0.6336], ["C", "2i", 0.0588, 0.3251, 0.4285], ["C", "2i", 0.1206, 0.8298, 0.6381], ["C", "2i", 0.13, 0.8879, 0.4335], ["C", "2i", 0.1306, 0.7765, 0.8373], ["C", "2i", 0.1412, 0.4264, 0.3496], ["C", "2i", 0.1375, 0.3688, 0.5642], ["C", "2i", 0.1858, 0.151, 0.9425], ["C", "2i", 0.2116, 0.9371, 0.5655], ["C", "2i", 0.2355, 0.8225, 0.9767], ["C", "2i", 0.2633, 0.6903, 0.034], ["C", "2i", 0.3306, 0.9875, 0.0626], ["C", "2i", 0.4463, 0.2936, 0.1566], ["H", "2i", 0.0472, 0.0326, 0.9041], ["H", "2i", 0.1084, 0.4559, 0.1574], ["H", "2i", 0.0999, 0.3041, 0.7382], ["H", "2i", 0.1605, 0.2629, 0.9733], ["H", "2i", 0.2489, 0.1693, 0.8656], ["H", "2i", 0.2721, 0.4873, 0.6138], ["H", "2i", 0.347, 0.0548, 0.6161], ["H", "2i", 0.352, 0.7392, 0.1388], ["H", "2i", 0.3574, 0.3442, 0.194], ["H", "2i", 0.4305, -0.0012, 0.1552], ["H", "2i", 0.4587, 0.6073, 0.8795], ["H", "2i", 0.5377, 0.2641, 0.2332], ["O", "2i", 0.2026, 0.5353, 0.979], ["N", "2i", 0.2118, 0.878, 0.7679], ["N", "2i", 0.3186, 0.1345, 0.0529], ["Cl", "2i", 0.247, 1.0177, 0.3449], ["Cl", "2i", 0.3621, 0.6137, 0.4197]], "relaxed_in": "r²SCAN+rVV10", "starting_structure": "a measured one from the Crystallography Open Database"}, "values": {"sites": {"C1": {"Vzz_1e21_V_per_m2": 2.54, "asymmetry": 0.25}, "C2": {"Vzz_1e21_V_per_m2": 2.49, "asymmetry": 0.4}, "C3": {"Vzz_1e21_V_per_m2": 2.03, "asymmetry": 0.34}, "C4": {"Vzz_1e21_V_per_m2": 2.43, "asymmetry": 0.65}, "C5": {"Vzz_1e21_V_per_m2": -3.65, "asymmetry": 0.65}, "C6": {"Vzz_1e21_V_per_m2": 2.84, "asymmetry": 0.33}, "C7": {"Vzz_1e21_V_per_m2": -3.79, "asymmetry": 0.43}, "C8": {"Vzz_1e21_V_per_m2": 2.84, "asymmetry": 0.21}, "C9": {"Vzz_1e21_V_per_m2": 3.45, "asymmetry": 0.26}, "C10": {"Vzz_1e21_V_per_m2": 2.18, "asymmetry": 0.07}, "C11": {"Vzz_1e21_V_per_m2": -0.45, "asymmetry": 0.62}, "C12": {"Vzz_1e21_V_per_m2": 4.2, "asymmetry": 0.16}, "C13": {"Vzz_1e21_V_per_m2": 3.5, "asymmetry": 0.84}, "C14": {"Vzz_1e21_V_per_m2": 3.38, "asymmetry": 0.02}, "H1": {"Vzz_1e21_V_per_m2": 2.78, "asymmetry": 0.07, "isotope": "2H", "quadrupole_coupling_size_MHz": 0.192, "highest_NQR_line_MHz": 0.148}, "H2": {"Vzz_1e21_V_per_m2": 2.8, "asymmetry": 0.08, "isotope": "2H", "quadrupole_coupling_size_MHz": 0.193, "highest_NQR_line_MHz": 0.149}, "H3": {"Vzz_1e21_V_per_m2": 2.84, "asymmetry": 0.08, "isotope": "2H", "quadrupole_coupling_size_MHz": 0.197, "highest_NQR_line_MHz": 0.151}, "H4": {"Vzz_1e21_V_per_m2": 2.63, "asymmetry": 0.1, "isotope": "2H", "quadrupole_coupling_size_MHz": 0.182, "highest_NQR_line_MHz": 0.141}, "H5": {"Vzz_1e21_V_per_m2": 2.72, "asymmetry": 0.09, "isotope": "2H", "quadrupole_coupling_size_MHz": 0.188, "highest_NQR_line_MHz": 0.145}, "H6": {"Vzz_1e21_V_per_m2": 2.92, "asymmetry": 0.06, "isotope": "2H", "quadrupole_coupling_size_MHz": 0.202, "highest_NQR_line_MHz": 0.154}, "H7": {"Vzz_1e21_V_per_m2": 2.89, "asymmetry": 0.07, "isotope": "2H", "quadrupole_coupling_size_MHz": 0.2, "highest_NQR_line_MHz": 0.153}, "H8": {"Vzz_1e21_V_per_m2": 2.42, "asymmetry": 0.08, "isotope": "2H", "quadrupole_coupling_size_MHz": 0.167, "highest_NQR_line_MHz": 0.129}, "H9": {"Vzz_1e21_V_per_m2": 2.72, "asymmetry": 0.08, "isotope": "2H", "quadrupole_coupling_size_MHz": 0.188, "highest_NQR_line_MHz": 0.145}, "H10": {"Vzz_1e21_V_per_m2": 2.68, "asymmetry": 0.13, "isotope": "2H", "quadrupole_coupling_size_MHz": 0.185, "highest_NQR_line_MHz": 0.145}, "H11": {"Vzz_1e21_V_per_m2": 2.65, "asymmetry": 0.09, "isotope": "2H", "quadrupole_coupling_size_MHz": 0.183, "highest_NQR_line_MHz": 0.141}, "H12": {"Vzz_1e21_V_per_m2": 2.75, "asymmetry": 0.1, "isotope": "2H", "quadrupole_coupling_size_MHz": 0.19, "highest_NQR_line_MHz": 0.147}, "O": {"Vzz_1e21_V_per_m2": -15.8, "asymmetry": 0.05, "isotope": "17O", "quadrupole_coupling_size_MHz": 9.77, "highest_NQR_line_MHz": 2.93}, "N1": {"Vzz_1e21_V_per_m2": -8.84, "asymmetry": 0.09, "isotope": "14N", "quadrupole_coupling_size_MHz": 4.37, "highest_NQR_line_MHz": 3.37}, "N2": {"Vzz_1e21_V_per_m2": -7.01, "asymmetry": 0.07, "isotope": "14N", "quadrupole_coupling_size_MHz": 3.47, "highest_NQR_line_MHz": 2.66}, "Cl1": {"Vzz_1e21_V_per_m2": 34.6, "asymmetry": 0.13, "Vzz_axis": "towards a neighbouring C", "isotope": "35Cl", "quadrupole_coupling_size_MHz": 68.3, "highest_NQR_line_MHz": 34.2}, "Cl2": {"Vzz_1e21_V_per_m2": 34.7, "asymmetry": 0.14, "Vzz_axis": "towards a neighbouring C", "isotope": "35Cl", "quadrupole_coupling_size_MHz": 68.5, "highest_NQR_line_MHz": 34.3}}}, "ground_state": {"method": "r²SCAN+rVV10", "program": "dft", "energy_above_hull_meV_per_atom": 305, "magnetic_order": "none"}, "notes_on_the_results": {"notes": ["By Löwdin's projections, Cl1's p orbital along the axis of Vzz holds 1.28 electrons, and the two across it 1.94 each on average; Cl2's p orbital along the axis of Vzz holds 1.28 electrons, and the two across it 1.93 each on average. These counts move charge from anions to cations, so they compare only between sites with like neighbours, and to about 0.03 electron. In our tests such counts followed large changes of a gradient, but not always those of about 10%.", "Where the asymmetry is near 1, Vzz's sign and axis say little.", "The remaining notes are on the crystal's structure and ground state.", "Its volume ends 6% smaller than in the measured structure from which it began. The calculation leaves out thermal and zero-point expansion."]}, "run_times": {"this_property": ["r²SCAN+rVV10 single point with electric field gradients (62 atoms, 75 k-points): 33 s on 16 vCPUs (AMD EPYC).", "r²SCAN+rVV10 single point (62 atoms, 75 k-points): 49 s on 16 vCPUs (AMD EPYC).", "Together these used 22 vCPU-minutes."]}}